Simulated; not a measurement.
{"formula": "Ti3Fe2Pd2As4", "space_group": "Pm", "property": "band gap", "method": {"name": "HSE06, without phonons or spin–orbit coupling", "program": "dft", "known_error": "In our tests HSE06 closed several narrow gaps, of up to 0.3 eV, and an optical one of 0.75 eV. A zero can also be false where the real crystal has a lower symmetry."}, "notes": ["The run keeps the crystal's symmetry, so it could miss a gap that needs orbitals or charges to order.", "The remaining notes are on the crystal's structure and ground state.", "r²SCAN puts the magnetic metals Cr, Fe and Co too low in energy beside many of their compounds, so one that has been made can seem unstable, most of all where that element is among its competing phases.", "r²SCAN can give a metal moments that are too large, or that the real one lacks, and can choose the wrong order."], "structure": {"cell": {"a": 6.369, "b": 3.737, "c": 7.402, "beta": 92.01}, "sites": [["Ti", "1a", 0, 0, 0], ["Ti", "1a", 0.4979, 0, 0.1309], ["Ti", "1b", 0.5941, 0.5, 0.5016], ["Fe", "1a", 0.4334, 0, 0.7777], ["Fe", "1b", 0.6595, 0.5, 0.8635], ["Pd", "1a", 0.9074, 0, 0.3808], ["Pd", "1b", 0.2055, 0.5, 0.2536], ["As", "1a", 0.3108, 0, 0.4639], ["As", "1a", 0.8149, 0, 0.6979], ["As", "1b", 0.2683, 0.5, 0.9202], ["As", "1b", 0.7832, 0.5, 0.1761]], "relaxed_in": "r²SCAN", "starting_structure": "a calculated one from the Open Quantum Materials Database"}, "values": {"band_gap_eV": 0.0}, "ground_state": {"method": "r²SCAN", "program": "dft", "energy_above_hull_meV_per_atom": 26, "band_gap_eV": 0.0, "magnetic_order": "ferromagnetic"}, "notes_on_the_results": {"notes": ["The valence and conduction bands overlap, by at least 0.28 eV.", "Neither spin has a gap at the Fermi level in HSE06."]}, "run_times": {"this_property": ["HSE06 single point with band energies (11 atoms, 105 k-points, bands at 16 k-points, spin-polarised): 2.1 min on 16 vCPUs (AMD EPYC).", "HSE06 single point (11 atoms, 105 k-points, spin-polarised): 81 s on 16 vCPUs (AMD EPYC).", "Together these used 55 vCPU-minutes."]}}